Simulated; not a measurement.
{"formula": "NbCl4", "space_group": "C2/m", "property": "surface energy and band edges", "of": {"face": "(1 0 0)", "termination": "Cl, with Cl at 0.24 Å and 2 Cl at 1.63 Å beneath it as cut"}, "method": {"name": "r²SCAN+rVV10 on a slab, with HSE06 for the band edges that are marked so", "program": "dft", "known_error": "In our tests on ten faces, ionisation energies were on average 0.4 eV off in HSE06 and 0.8 in r²SCAN, and up to 1.1 and 1.7 too low (MgO), and seven faces' affinities 0.3 and 0.4 eV off on average, and up to 0.9 and 1.2; the surface energy is untested."}, "notes": ["Layers, chains or molecules can stay where the learned potential left them, with forces under the limit, so the outer atoms' moves are unsure.", "The cut breaks no bond between nearest neighbours.", "The slab is bare and stoichiometric. A learned potential (PET-OMat) chose its cut and starting positions, from which r²SCAN+rVV10 relaxed it, with its middle held. A reconstruction may have been missed.", "The remaining notes are on the crystal's structure and ground state.", "The gap of a halide in r²SCAN+rVV10 is typically 25 to 35% too narrow, by our tests."], "values": {"surface_energy_J_per_m2": 0.14, "ionisation_energy_eV": 6.6, "electron_affinity_eV": 5.37, "ionisation_energy_hse06_eV": 7.1, "electron_affinity_hse06_eV": 5.08, "gap_at_face_eV": 1.23, "tensile_surface_stress_averaged_over_directions_N_per_m": 0.0, "outer_atoms_move_out_from_slab_middle_A": {"Cl": 0.02}}, "structure": {"cell": {"a": 11.724, "b": 6.801, "c": 8.185, "beta": 131.88}, "sites": [["Nb", "4g", 0, 0.2194, 0], ["Cl", "4i", 0.2175, 0, 0.1807], ["Cl", "4i", 0.3099, 0, 0.8416], ["Cl", "8j", 0.0308, 0.2448, 0.3087]], "relaxed_in": "r²SCAN+rVV10", "starting_structure": "a measured one from the Crystallography Open Database", "slab": {"atoms": 50, "thickness_A": 21.8, "surface_cell": {"a": 6.8, "b": 8.18, "gamma": 90.0}}}, "ground_state": {"method": "r²SCAN+rVV10", "program": "dft", "energy_above_hull_meV_per_atom": 0, "magnetic_order": "none"}, "run_times": {"this_property": ["The learned potential PET-OMat, first guess at the structure, which DFT may not use (10 atoms): 8 s on 4 vCPUs (AMD EPYC).", "The learned potential PET-OMat, screening and relaxations of candidate slabs, 3 runs (at most 128 atoms): from 35 s (1 face) to 3.3 min (13 faces) on 16 vCPUs (AMD EPYC), summing to 4.5 min.", "r²SCAN+rVV10 relaxation in a fixed cell, 6 runs (cell with vacuum): from 15 s (30 atoms, 6 k-points, 4 steps) to 30 s (50 atoms, 6 k-points, 2 steps) on 16 vCPUs (Intel Xeon), summing to 2.3 min.", "r²SCAN+rVV10 single point, 6 runs (9 k-points, cell with vacuum): from 10 s (30 atoms) to 26 s (50 atoms) on 16 vCPUs (Intel Xeon), summing to 1.7 min.", "r²SCAN+rVV10 single point, 6 runs: from 9 s (10 atoms, 45 k-points) to 32 s (30 atoms, 4 k-points, cell with vacuum) on 4 vCPUs (Intel Xeon), summing to 1.9 min.", "r²SCAN+rVV10 single point with band energies, 3 runs (9 k-points, cell with vacuum): from 45 s (40 atoms, bands at 13 k-points) to 59 s (50 atoms, bands at 16 k-points) on 16 vCPUs (Intel Xeon), summing to 2.5 min.", "r²SCAN+rVV10 single point with band energies, 2 runs (10 atoms, bands at 1 k-point): 7 s (3×3×3 k-mesh) and 13 s (4×4×4 k-mesh) on 4 vCPUs (Intel Xeon).", "HSE06 single point with band energies (10 atoms, 4×4×4 k-mesh, bands at 1 k-point): 26 s on 16 vCPUs (AMD EPYC).", "HSE06 single point, 3 runs (30 atoms, 4 k-points, cell with vacuum): 36 to 74 s each on 16 vCPUs (Intel Xeon), summing to 2.4 min.", "Together these used 3.8 vCPU-hours.", "These runs were for 3 cuts of its faces together."]}}